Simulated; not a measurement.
{"formula": "NaBeCrS3", "space_group": "Cmcm", "property": "relaxed structure and formation energy", "method": {"name": "r²SCAN", "program": "dft", "known_error": "On compounds other than oxides and halides in our tests, it missed measured formation enthalpies by 0.06 eV per atom and volumes by 1.6% on average. Its competing phases and elements may have used any of our builds. Put on one zero, their energies agreed within 0.13 meV per atom in nine of ten, but about one magnetic run in fifty ended in another state."}, "notes": ["A learned potential took the relaxation's first steps, and DFT finished it. No distortion of lower symmetry was looked for, except any that an order of spins or orbitals brings, so the crystal may be unstable against one.", "The hull is built from a list of measured and predicted phases of these elements, in the same method. Most of those were relaxed by a learned potential and then loosely by DFT, which in a few left the potential's cell as it was.", "In our tests the cohesive energies of 22 transition metals missed by 0.4 eV per atom on average, and a compound carries its elements' errors in proportion.", "A label such as S1 counts that element's sites, in the structure's order.", "Our list of phases has no other structure of this formula, so none was compared.", "r²SCAN can choose the wrong magnetic order, or give one to a crystal that really has none."], "caution": "Some of these results are doubtful; see the notes after them.", "structure": {"cell": {"a": 3.516, "b": 12.792, "c": 9.321}, "sites": [["Na", "4c", 0, 0.2532, 0.25], ["Be", "4c", 0, 0.5332, 0.25], ["Cr", "4a", 0, 0, 0], ["S", "4c", 0, 0.9341, 0.25], ["S", "8f", 0, 0.3793, 0.5638]], "relaxed_in": "r²SCAN", "before_relaxation": {"source": "a calculated one from the Open Quantum Materials Database", "space_group": "Cmcm", "cell": {"a": 3.512, "b": 12.936, "c": 9.264}, "sites": [["Na", "4c", 0, 0.2537, 0.25], ["Be", "4c", 0, 0.5316, 0.25], ["Cr", "4a", 0, 0, 0], ["S", "4c", 0, 0.9341, 0.25], ["S", "8f", 0, 0.3808, 0.5629]]}}, "values": {"formation_energy_eV_per_atom": -1.18, "energy_above_hull_meV_per_atom": 73, "cohesive_energy_eV_per_atom": 4.05, "band_gap_eV": 1.6, "gap_is_direct": false, "least_direct_gap_eV": 1.73, "density_g_per_cm3": 2.85, "volume_Å3_per_atom": 17.47, "magnetic_order": "antiferromagnetic", "kind_of_order_is_decided_in_this_method": true, "net_moment_μB_per_formula_unit": 0.0, "dimensions_of_bonding": 3, "is_polar": false, "nearest_neighbours_Å": {"Be–S": 2.07, "Cr–S": 2.41, "Na–S": 2.91}, "neighbours": {"Na": "8 S (2 at 2.91, 4 at 3.00 and 2 at 3.34 Å) and 2 Be at 3.32 Å", "Be": "4 S (2 at 2.07 and 2 at 2.17 Å) [BeS₄ tetrahedron]", "Cr": "6 S (4 at 2.41 and 2 at 2.48 Å) [CrS₆ octahedron, angles 87 to 93°]", "S1": "2 Be at 2.17 Å (108° apart), 2 Cr at 2.48 Å and 2 Na at 2.91 Å", "S2": "1 Be at 2.07 Å, 2 Cr at 2.41 Å and 3 Na (2 at 3.00 and 1 at 3.34 Å)"}, "shortest_distances_of_other_pairs_Å": {"Be–Cr": 2.95, "Na–Na": 3.52, "Be–Be": 3.52, "Cr–Cr": 3.52, "Na–Cr": 3.99}, "lowest_mixture_of_other_formulas": [{"formula": "NaCrS2", "space_group": "R-3m", "share_of_atoms": 0.667, "formation_energy_eV_per_atom": -1.269, "structure_is_from": "the Materials Project"}, {"formula": "BeS", "space_group": "F-43m", "share_of_atoms": 0.333, "formation_energy_eV_per_atom": -1.222, "structure_is_from": "the Materials Project"}], "energy_above_that_mixture_meV_per_atom": 73}, "notes_on_the_results": {"notes": ["Through its 8 S, Na shares faces with 2 Na, edges with 4 Na, 3 Be and 6 Cr, and corners with 4 Be and 4 Cr. Through its 4 S, Be shares edges with 3 Na and 4 Cr, and corners with 4 Na and 2 Be (Be–S–Be 108°). Through its 6 S, Cr shares edges with 6 Na, 4 Be and 2 Cr, and corners with 4 Na and 2 Cr (Cr–S–Cr 140°).", "The formation energy is relative to bcc Na, hcp Be, antiferromagnetic bcc Cr and orthorhombic S₈.", "The band gap is indirect, from a point near k = (0.07, 1, 0) to the zone-boundary point k = (0.5, 0.5, 0). The least direct gap lies at the zone-boundary point k = (0, 1, 0). Here k is in the reciprocal axes of the conventional cell.", "Without a U, the gap in r²SCAN of a compound with moments on an open d shell can be several times too narrow."]}, "run_times": {"relaxation_and_ground_state": ["The learned potential PET-OMat, first guess at the structure, which DFT may not use (12 atoms): 6 s on 4 vCPUs (AMD EPYC).", "r²SCAN single point, 13 runs: from 8 s (12 atoms, 48 k-points, light settings) to 49 s (24 atoms, 24 k-points, spin-polarised, light settings) on 4 vCPUs (Intel Xeon), summing to 4.6 min.", "r²SCAN single point (12 atoms, 180 k-points, spin-polarised): 13 s on 16 vCPUs (Intel Xeon).", "r²SCAN relaxation (12 atoms, 81 k-points, spin-polarised, 7 steps): 12 s on 16 vCPUs (Intel Xeon).", "r²SCAN single point with band energies, 2 runs (12 atoms, 180 k-points, spin-polarised): 11 s (bands at 26 k-points) and 17 s (bands at 107 k-points) on 16 vCPUs (Intel Xeon).", "Together these used 33 vCPU-minutes."]}}